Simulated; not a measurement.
{"property": "binding of a point defect to a dislocation", "host": "ZnSe", "host_structure": "zinc-blende", "dislocation": "30° Shockley partial", "burgers_vector": "1/6⟨112⟩, 2.31 Å long", "line": "⟨110⟩", "glide_plane": "{111}", "core": "Se core", "form": "a bonding that the learned potential proposed", "defect": "Na in place of Zn", "series": ["Substitutes for Zn, and its vacancy, at the 30° Shockley partial (Se core) in ZnSe, by defect", "Na in place of Zn at the dislocations of ZnSe, by dislocation"], "definition": "The defect's energy in the perfect crystal less that at its best place found at the core, each over the same cell without it, so that a positive value means attraction. The defect is defined by the atoms added and removed, and may take any shape. The main value has the Fermi level at the middle of each method's own gap, and on each side the charge that HSE06 makes stable there, among those found. The cores' own bands keep their filling.", "cell": "A periodic cell of 576 atoms, 16.0 Å long along the line, has two straight dislocations of opposite sign, joined by a ribbon of intrinsic stacking fault. Each lies 19 Å from the nearest other, and the cell was strained to cancel its mean stress, except along the line. The two cores are chemically unlike, and can carry opposite charges, which shifts each one's electrostatic potential. One dislocation takes the defect.", "method": "Plane-wave PAW DFT in our DFT code, at 0 K, with no vibrations or spin–orbit coupling. Every run has a cutoff of 330 eV (the middle of its fade, and below the program's default for many elements), with our DFT code's larger frozen core for Se, and Gaussian smearing of 0.01 eV. r²SCAN relaxed the structures, at its own lattice. The values in HSE06 and a dielectric-dependent r²SCAN hybrid (15.6% exact exchange, which is 1/ε∞ in r²SCAN) are single points on those. Each supercell's energy follows our DFT code's search for lower electronic states, magnetic ones included. The reference is a perfect supercell of 576 atoms with the same length along the line. Forces are under 0.02 eV/Å, at the k-point (¼, ¼, ¼). Charged cells have Kumagai and Oba's correction, with r²SCAN's static permittivity (a mean of 9.5), and the two cells are aligned by the potential at the atoms farthest from the cores. A charge counts only where our own test finds its carriers bound to the defect, and not spread through the cell or along a core. A carrier that only a hybrid's own relaxation would trap is missed.", "search": "At the core the learned potential PET-MAD made 62 relaxations, from unlike sites and from random leaps. At each charge of the main search another learned potential relaxed 42 starts. DFT relaxed 34 structures: the lowest of those and some sites picked for their strain or bonding, and at other charges its own lowest and some with a bond opened. The perfect crystal was searched likewise, with 4 in DFT.", "known_errors": "This kind of calculation missed its small check against measurements. In Si, r²SCAN binds neutral O 44% and neutral B 90% more strongly than measured, and neutral Au 53% more weakly, though measurements average over sites. A weaker check of sites, mostly against images of nitride alloys, passed with 9 of 10: in eight cases in GaN, AlN and diamond (four from one experiment) r²SCAN puts the solute on the observed side of the core, as its size alone would, and in GaN it picks the dislocation that gathers more Al, but not the one that gathers more Mg. Binding energies in other hosts, and the charge levels, are unchecked. In 15 repeats, a cell with 1.8 times the atoms changed r²SCAN's binding by 0.025 eV (3%) on average, and by up to 0.08 eV (20%) for a charged dopant in GaAs. In 5, a longer line changed it by 0.016 eV (1%) on average. In 29 random cases, two searches from different seeds, one twice as wide and neither with exchanges of atoms, gave main values within 0.05 eV in 25. For a vacancy and an interstitial in SiC they differed by 0.6 and 0.7 eV (19 and 66%). In 6 cases the energy at some charge differed by over 0.1 eV, so the other charges and the levels are less sure. On 67 bindings in 14 semiconductors, r²SCAN in VASP differed by 0.024 eV (2%) on average, and at most by 0.18 eV (43%), for Cu in InP. That leaves out five in which VASP ended in another spin state, and those in which it gave no value. In 58 tests of r²SCAN, PBEsol and RPBE on small cells, these settings gave forces within 0.5% of those at 600 eV with the default cores.", "doubts": ["A charged defect's binding here includes the electrostatic potential of a charged line, which depends on the distance to the other core, and in a real crystal on its screening.", "Some of these results are doubtful; see the notes after them."], "charge": {"at_the_core": 1, "in_the_perfect_crystal": -1}, "binding_energy_eV": {"r²SCAN": 0.44, "HSE06": 0.78, "dielectric-dependent r²SCAN hybrid": 0.56}, "agreement": "All find attraction. They span 0.34 eV, or 57% of their mean size.", "by_charge": {"+3": {"r²SCAN at the core": "4 Se at 2.71–2.81 Å, 0.0 μB, but not stable while the clean core is neutral, so the core itself may hold these carriers", "r²SCAN in the perfect crystal": "not calculated"}, "+2": {"r²SCAN at the core": "5 Se at 2.70–3.09 Å, 1.0 μB, but not stable while the clean core is neutral, so the core itself may hold these carriers", "r²SCAN in the perfect crystal": "not calculated"}, "+1": {"r²SCAN at the core": "5 Se at 2.69–3.09 Å, 0.0 μB", "r²SCAN in the perfect crystal": "leaves holes in a band"}, "0": {"r²SCAN at the core": "4 Se at 2.70–2.76 Å, 1.0 μB", "r²SCAN in the perfect crystal": "leaves holes in a band"}, "−1": {"r²SCAN at the core": "4 Se at 2.70–2.79 Å, 0.0 μB", "r²SCAN in the perfect crystal": "4 Se at 2.67 Å, 0.0 μB", "binding_eV": {"r²SCAN": 0.19, "HSE06": 0.14}}}, "charge_levels": {"about": "Transitions between the charges that count, in eV above the perfect crystal's valence edge, so with no shallow, hydrogen-like ones. HSE06 has only the charges that r²SCAN makes stable in or near its gap, at the core or in the crystal. The core's are given only within the window in which the clean core stays neutral, as judged by the clean array's bands and by opening or forming a bond to trap two carriers, with like trials of one. Here it's narrowed by a deeper trap, which separate runs found by relaxing a guest's charged form without the guest.", "r²SCAN": {"crystal's_gap": 1.88, "in_the_perfect_crystal": "none found", "window": [0.73, 1.77], "at_the_core": {"+1/−1": 1.07}, "binding_eV_with_the_Fermi_level_at_the_window's_ends": [0.86, 0.19]}, "HSE06": {"crystal's_gap": 2.42, "in_the_perfect_crystal": "none found", "window": [1.09, 2.31], "at_the_core": {"+1/−1": 1.53}, "binding_eV_with_the_Fermi_level_at_the_window's_ends": [1.02, 0.14]}}, "by_place": {"about": "r²SCAN's binding at each unlike place that it relaxed, with the charge −1 there and in the perfect crystal.", "columns": ["x from the core's middle (Å)", "y", "the clean site's volume (% over the crystal's)", "nearest atoms", "binding (eV)"], "rows": [[2.0, 3.5, 4.1, "4 Se at 2.70–2.79 Å", 0.19], [-1.5, 3.4, 3.0, "4 Se at 2.70–2.83 Å", 0.17], [2.0, 3.5, 1.6, "4 Se at 2.70–2.78 Å", 0.1], [10.8, -9.3, 0.0, "4 Se at 2.67 Å", 0.01, "between the dislocations"], [-0.4, 0.3, -2.2, "5 Se at 2.65–3.08 Å", -0.22], [0.0, 0.3, -2.1, "5 Se at 2.64–3.06 Å", -0.31]]}, "structures_in_r²SCAN": {"about": "Of the main states. Atoms are given in Å from the guest, with z along the line, and at the core y normal to {111}. The crystal's nearest neighbours are 2.45 Å apart. A Löwdin charge depends on its basis, and suits only a comparison of the two places.", "clean_core": {"period_ang": 8.01, "in_8.01_ang_of_line": {"rings_of_3_4_5_or_7_atoms": {"4": 1}, "atoms_without_their_four_usual_neighbours": {"Se bonded to 3 Zn": 2}}, "shortest_and_longest_bonds_ang": {"Zn–Se": [2.36, 2.58]}, "least_and_greatest_bond_angle_deg": [85, 134]}, "at_the_core": {"ang_from_the_core's_middle": 0.4, "side": "level with its middle", "clean_site's_Voronoi_volume_percent_over_the_crystal's": -2.2, "clean_site's_neighbours": {"Se": 4}, "electron's_potential_energy_at_the_clean_site_over_the_far_atoms'_eV": 0.67, "nearest_atoms": "5 Se at 2.69–3.09 Å", "ang_off_its_site": 0.71, "host_atoms_that_moved_over_0.3_bonds": 3, "Lowdin_charge_e": 0.63, "moment_added_to_the_cell_muB": 0.0, "charge_correction_eV": 0.08, "atoms": ["Na 0.00 0.00 0.00", "Se 1.88 -0.61 -1.82", "Se 0.15 2.75 -0.19", "Se -1.85 -0.84 1.88", "Se 1.72 -0.67 2.26", "Se -1.51 -0.63 -2.62", "Zn 0.50 0.22 -3.67", "Zn -1.65 -3.22 1.05", "Zn 1.84 -2.97 -1.45", "Se -0.47 -3.82 -1.05", "Zn -1.02 3.43 1.78", "Zn -3.97 0.27 1.39", "Zn 2.46 3.47 -0.04", "Zn -1.03 3.52 -2.18", "Zn 0.68 0.20 4.23"]}, "in_the_perfect_crystal": {"nearest_atoms": "4 Se at 2.67 Å", "ang_off_its_site": 0.02, "host_atoms_that_moved_over_0.3_bonds": 0, "Lowdin_charge_e": 0.62, "moment_added_to_the_cell_muB": 0.0, "charge_correction_eV": 0.08, "atoms": ["Na 0.00 0.00 0.00", "Se 1.28 -0.90 2.16", "Se -2.51 -0.90 0.00", "Se 1.28 -0.90 -2.16", "Se 0.01 2.67 0.00", "Zn 0.04 -0.03 4.02", "Zn 0.04 -0.03 -4.03", "Zn -3.51 -0.03 2.00", "Zn -3.51 -0.03 -2.00", "Zn -1.14 3.32 2.00", "Zn -1.14 3.32 -2.00", "Zn -2.35 -3.29 0.00", "Zn 2.32 3.31 0.00", "Zn 3.50 -0.03 2.04", "Zn 1.20 -3.29 2.04", "Zn 1.20 -3.29 -2.04", "Zn 3.51 -0.03 -2.04"]}}, "notes_on_the_results": {"doubts": ["Atoms over two bonds from the defect moved by up to 1.2 Å, so the core has shifted or been rebuilt, and the value holds for one defect in each 16 Å of line."]}, "run_times": ["r²SCAN relaxation of the host alone in the dipole's cell, with a search for lower electronic states, in our DFT code (576 atoms): 45 s on one H100.", "a search of a defect's sites and shapes, with the learned potential PET-MAD, 2 runs (576 atoms): 169 to 275 s each on 16 vCPUs (AMD EPYC).", "r²SCAN relaxation of the defect in the dipole's cell, with a search for lower electronic states, in our DFT code, 34 runs (576 atoms): 43 to 318 s each on one H100.", "relaxations with a learned potential, and not DFT, 8 runs (576 atoms): 5 to 19 s each on one shared H100.", "r²SCAN relaxation of the host after the guest has left, in the dipole's cell, with a search for lower electronic states, in our DFT code, 5 runs (576 atoms): 52 to 69 s each on one H100.", "HSE06 single point of the defect in the dipole's cell, with a search for lower electronic states, in our DFT code, 5 runs (576 atoms): 101 to 198 s each on one H100.", "HSE06 single point of the host alone in the dipole's cell, with a search for lower electronic states, in our DFT code (576 atoms): 102 s on one H100.", "r²SCAN relaxation of carriers that the clean core traps, in the dipole's cell, with a search for lower electronic states, in our DFT code, 7 runs (576 atoms): 47 to 299 s each on one H100.", "HSE06 single point of carriers that the clean core traps, in the dipole's cell, with a search for lower electronic states, in our DFT code, 3 runs (576 atoms): 99 to 110 s each on one H100.", "dielectric-dependent r²SCAN hybrid single point of the defect in the dipole's cell, with a search for lower electronic states, in our DFT code (576 atoms): 142 s on one H100.", "dielectric-dependent r²SCAN hybrid single point of the host alone in the dipole's cell, with a search for lower electronic states, in our DFT code (576 atoms): 134 s on one H100.", "r²SCAN relaxation of the host alone in the perfect supercell, with a search for lower electronic states, in our DFT code (576 atoms): 46 s on one H100.", "r²SCAN relaxation of the defect in the perfect supercell, with a search for lower electronic states, in our DFT code, 4 runs (576 atoms): 41 to 116 s each on one H100.", "HSE06 single point of the defect in the perfect supercell, with a search for lower electronic states, in our DFT code (576 atoms): 105 s on one H100.", "HSE06 single point of the host alone in the perfect supercell, with a search for lower electronic states, in our DFT code (576 atoms): 96 s on one H100.", "dielectric-dependent r²SCAN hybrid single point of the defect in the perfect supercell, with a search for lower electronic states, in our DFT code (576 atoms): 133 s on one H100.", "dielectric-dependent r²SCAN hybrid single point of the host alone in the perfect supercell, with a search for lower electronic states, in our DFT code (576 atoms): 143 s on one H100."]}